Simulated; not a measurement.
{"formula": "ScSeS", "space_group": "P-1", "property": "dielectric response", "method": {"name": "r²SCAN perturbation theory, at 0 K", "program": "dft"}, "notes": ["In our tests on crystals that have gaps under 1.5 eV and no Pb or Bi, the electronic permittivity was up to 40% off.", "The indices and the reflectance, at normal incidence, hold well below the gap and above the vibrations, and the polarisability is by Clausius and Mossotti's relation. A single permittivity is a mean over directions, and the single index and the reflectance follow from the mean electronic permittivity. The principal indices are listed lowest first, and the birefringence is their spread.", "Tensors have x along a and y in the plane of a and b, and a Born tensor is that of the atom at its site's listed position, with a row for each direction of the field.", "The listed frequencies are harmonic, at Γ and transverse, with each degenerate set given once. Stability away from Γ wasn't calculated.", "The remaining notes are on the crystal's structure and ground state.", "The gap in r²SCAN is typically 20 to 30% too narrow, by our tests."], "caution": "Some of these results are doubtful; see the notes after them.", "structure": {"cell": {"a": 3.892, "b": 5.166, "c": 6.981, "alpha": 70.28, "beta": 77.33, "gamma": 87.69}, "sites": [["Sc", "2i", 0.2078, 0.1741, 0.1787], ["Se", "2i", 0.3939, 0.7741, 0.5253], ["S", "2i", 0.2039, 0.7188, 0.0767]], "relaxed_in": "r²SCAN", "starting_structure": "a calculated one from the Alexandria database"}, "values": {"static_permittivity": 19.4, "electronic_permittivity": 9.53, "ionic_permittivity": 9.9, "refractive_index": 3.09, "principal_refractive_indices": [2.794, 2.898, 3.518], "birefringence": 0.723, "reflectance_below_the_gap": 0.261, "electronic_polarisability_Å3_per_formula_unit": 11.4, "static_permittivity_tensor": [[21.9, 0.6, 1.9], [0.6, 21.2, -0.8], [1.9, -0.8, 15.2]], "electronic_permittivity_tensor": [[8.3, 0.08, 0.22], [0.08, 12.4, -0.22], [0.22, -0.22, 7.92]], "born_charges_e": [{"site": "Sc", "mean": 3.96, "tensor": [[4.35, -0.16, 0.26], [-0.06, 3.64, -0.1], [0.2, -0.1, 3.89]]}, {"site": "Se", "mean": -1.32, "tensor": [[-1.69, 0.2, -0.32], [0.06, -0.52, 0.05], [-0.31, 0.06, -1.75]]}, {"site": "S", "mean": -2.64, "tensor": [[-2.66, -0.04, 0.06], [0, -3.12, 0.04], [0.11, 0.04, -2.14]]}], "infrared_active_frequencies_cm-1": [87, 126, 175, 231, 263, 292], "permittivity_that_each_adds": [1.86, 0.53, 1.39, 2.9, 2.11, 1.11], "other_optical_frequencies_cm-1": [87, 115, 121, 159, 221, 266, 275, 293, 302], "highest_polar_longitudinal_frequency_cm-1": 358}, "ground_state": {"method": "r²SCAN", "program": "dft", "energy_above_hull_meV_per_atom": 67, "magnetic_order": "none"}, "notes_on_the_results": {"notes": ["The k-mesh may be coarse for the vibrations. It wasn't refined further, since a small error in their forces would change the static permittivity by under 4%.", "The least direct gap is only 1.40 eV in r²SCAN, whose gaps are usually too narrow, so the electronic permittivity and the figures that follow from it may be too large. In our tests r²SCAN's ε∞ was 7% above measurement in GaAs, but 29% in Cu₂O, whose band edge has d states.", "Of the 9.90 that the ions add to the mean permittivity, 2.90 comes from the vibration at 231 cm⁻¹ (kinetic energy 50% Sc and 49% S), 2.11 from that at 263 cm⁻¹ (62% S and 38% Sc) and 1.86 from that at 87 cm⁻¹ (49% Se, 33% Sc and 18% S). The polar vibrations' mean frequency, weighted by what each adds and taken over inverse squares, is 153 cm⁻¹.", "The lowest optical vibration's kinetic energy is 77% Se and 16% Sc, and the highest one's 84% S and 15% Sc.", "The structure's symmetry forbids piezoelectricity."], "on_the_method": {"known_error": "In our tests against measurements, in r²SCAN, electronic permittivities over 5, in transition metals' compounds, were typically 16% too high (12 crystals), and static ones under 20 in those compounds were 13% off (10, mostly measured at room temperature)."}}, "run_times": {"this_property": ["r²SCAN DFPT Γ-point phonons, permittivity and Born charges with their ground state (6 atoms, 200 k-points, 693-point k-mesh for the density and further k-points of its own for the field's response): 1.9 min on 16 vCPUs (AMD EPYC)."]}}